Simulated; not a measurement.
{"formula": "Ca2LaZn", "space_group": "P4mm", "property": "relaxed structure and formation energy", "method": {"name": "r²SCAN", "program": "dft", "known_error": "On alloys and other crystals with few anions or none in our tests, it missed measured formation enthalpies by 0.05 eV per atom and volumes by 1.5% on average. Its competing phases and elements may have used any of our builds. Put on one zero, their energies agreed within 0.13 meV per atom in nine of ten, but about one magnetic run in fifty ended in another state."}, "notes": ["A learned potential took the relaxation's first steps, and DFT finished it. No distortion of lower symmetry was looked for, except any that an order of spins or orbitals brings, so the crystal may be unstable against one.", "The hull is built from a list of measured and predicted phases of these elements, in the same method. Most of those were relaxed by a learned potential and then loosely by DFT, which in a few left the potential's cell as it was.", "The states at the Fermi level are averaged over about 0.1 eV.", "A label such as Ca1 counts that element's sites, in the structure's order.", "The formation energy is relative to fcc Ca, double hcp La and hcp Zn."], "caution": "Some of these results are doubtful; see the notes after them.", "values": {"formation_energy_eV_per_atom": -0.137, "energy_above_hull_meV_per_atom": 31, "cohesive_energy_eV_per_atom": 2.53, "band_gap_eV": 0.0, "states_at_fermi_level_per_eV_per_atom": 0.62, "unenhanced_sommerfeld_coefficient_mJ_per_K2_per_mol_of_atoms": 1.46, "density_g_per_cm3": 3.49, "volume_Å3_per_atom": 33.8, "magnetic_order": "antiferromagnetic", "kind_of_order_is_decided_in_this_method": true, "net_moment_μB_per_formula_unit": 0.0, "dimensions_of_bonding": 3, "is_polar": true, "nearest_neighbours_Å": {"Ca–Zn": 3.17, "La–Zn": 3.2, "Ca–Ca": 3.72}, "neighbours": {"Ca1": "4 Zn at 3.17 Å, 1 La at 3.58 Å and 8 Ca (4 at 3.72 and 4 at 4.05 Å)", "Ca2": "8 Ca (4 at 3.72 and 4 at 4.05 Å) and 4 La at 4.06 Å [cuboctahedron]", "La": "4 Zn at 3.20 Å, 5 Ca (1 at 3.58 and 4 at 4.06 Å) and 4 La at 3.72 Å", "Zn": "4 Ca at 3.17 Å and 4 La at 3.20 Å"}, "shortest_distances_of_other_pairs_Å": {"Zn–Zn": 3.72}, "lowest_mixture_of_other_formulas": [{"formula": "Ca", "share_of_atoms": 0.417}, {"formula": "CaLaZn2", "space_group": "Fm-3m", "share_of_atoms": 0.333, "formation_energy_eV_per_atom": -0.322, "structure_is_from": "the Materials Project"}, {"formula": "La2Zn", "space_group": "I4/mmm", "share_of_atoms": 0.25, "formation_energy_eV_per_atom": -0.242, "structure_is_by_analogy": true}], "energy_above_that_mixture_meV_per_atom": 31}, "structure": {"cell": {"a": 3.725, "c": 9.745}, "sites": [["Ca", "1a", 0, 0, 0], ["Ca", "1b", 0.5, 0.5, 0.3156], ["La", "1a", 0, 0, 0.6323], ["Zn", "1b", 0.5, 0.5, 0.8196]], "relaxed_in": "r²SCAN", "before_relaxation": {"source": "a calculated one from the Alexandria database", "space_group": "P4mm", "cell": {"a": 3.718, "c": 9.649}, "sites": [["Ca", "1a", 0, 0, 0], ["Ca", "1b", 0.5, 0.5, 0.3121], ["La", "1a", 0, 0, 0.6217], ["Zn", "1b", 0.5, 0.5, 0.8127]]}}, "notes_on_the_results": {"notes": ["Another structure of this formula, one from Alexandria in space group I4/mmm, lies 25 meV per atom below the crystal. That structure has a formation energy of −0.162 eV per atom and 33.7 Å³ per atom, and is listed with 8 atoms in its primitive cell. On its own mesh of k-points, that structure's gap is zero in r²SCAN.", "DFT often gives a metal weak moments that the real one lacks, so this one's may not be real."]}, "run_times": {"relaxation_and_ground_state": ["The learned potential PET-MAD, first guess at the structure, which DFT may not use (4 atoms): 10 s on 4 vCPUs (AMD EPYC).", "r²SCAN single point, 10 runs: from 9 s (4 atoms, 256 k-points, light settings) to 2.2 min (8 atoms, 128 k-points, spin-polarised, light settings) on 4 vCPUs (Intel Xeon), summing to 8.3 min.", "r²SCAN relaxation, 2 runs (4 atoms, 294 k-points): 19 s (5 steps) and 81 s (spin-polarised, 6 steps) on 4 vCPUs (Intel Xeon).", "r²SCAN relaxation, 5 runs: from 22 s (4 atoms, 1,568 k-points, 4 steps) to 2.9 min (8 atoms, 784 k-points, spin-polarised, 3 steps) on 16 vCPUs (Intel Xeon), summing to 7.6 min.", "r²SCAN single point with band energies (8 atoms, 784 k-points, bands at 100 k-points, spin-polarised): 87 s on 16 vCPUs (Intel Xeon).", "Together these used 3.1 vCPU-hours."]}}